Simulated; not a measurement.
{"formula": "Cu3AsS4", "space_group": "Pmn2_1", "property": "Pockels effect", "method": {"name": "r²SCAN perturbation theory for χ⁽²⁾, the Raman tensors, the Born charges and the vibrations at Γ, in a clamped cell at 0 K and at low optical frequency", "program": "The DFT code, with our own scripts for combining those by Veithen, Gonze and Ghosez's formula", "known_error": "The error of these figures isn't known, since our tests against measurement counted no such run."}, "notes": ["Copper's filled 3d levels lie too high in r²SCAN, which often makes the gap far too narrow, so the electrons' response may be several times too large.", "The remaining notes are on the crystal's structure and ground state.", "r²SCAN puts Cu's and Ag's filled d levels too high, so such a compound's gap is typically 0.6 to 1.1 eV too narrow, and can close."], "caution": "Some of these results are doubtful; see the notes after them.", "values": {"largest_r_pm_per_V": null, "largest_n3r_pm_per_V": null, "largest_n3r_over_the_permittivity_along_the_field_pm_per_V": null}, "structure": {"cell": {"a": 7.373, "b": 6.407, "c": 6.127}, "sites": [["Cu", "2a", 0, 0.1595, 0], ["Cu", "4b", 0.2494, 0.3285, 0.5047], ["As", "2a", 0, 0.83, 0.498], ["S", "2a", 0, 0.1575, 0.3719], ["S", "2a", 0, 0.8268, 0.8646], ["S", "4b", 0.2489, 0.6626, 0.3747]], "relaxed_in": "r²SCAN", "starting_structure": "a measured one from the Crystallography Open Database"}, "ground_state": {"method": "r²SCAN", "program": "dft", "energy_above_hull_meV_per_atom": 24, "magnetic_order": "none"}, "notes_on_the_results": {"notes": ["This run failed a check, so its figures are only in these notes, as calculated, and aren't given as values. In r²SCAN the gap is only 0.16 eV, under our limit of 0.3 eV, below which a response of third order may be far off. In r²SCAN the least direct gap is only 0.16 eV, under our limit of 0.7 eV, below which a response of third order depends strongly on the gap, and may not be converged. In r²SCAN the least direct gap is only 0.16 eV, under our limit of 0.3 eV, below which the response to a field may not be converged.", "The electrons' response keeps r²SCAN's own gap, which is about 0.2 eV on its k-mesh, though a mesh can miss the band edges. The cell is clamped, as above its acoustic resonances, so the part that a piezoelectric strain adds is left out.", "r in pm/V, with its electrons' and its ions' parts in brackets, and x, y and z along a, b and c: r₃₃ = −20.6 (−19.8, −0.85), r₂₃ = +11.1 (+9.97, +1.17), r₄₂ = +10.7 (+10.7, +0.06), r₁₃ = +9.00 (+7.67, +1.33), r₅₁ = +8.95 (+8.32, +0.63), and symmetry gives the rest.", "The largest coefficient for any polarisation of the light and direction of the field is 20.6 pm/V, for light polarised along c and a field along c. The clamped permittivity along that field is 15.1.", "Of that coefficient, taken as positive, the electrons give +19.8 pm/V and the ions +0.85. The ions' largest parts come from the vibrations at 261 cm⁻¹ (+1.32 pm/V, with its kinetic energy 77% on S and 16% on Cu), 283 cm⁻¹ (+0.66 pm/V, with 97% on S) and 310 cm⁻¹ (−0.65 pm/V, with 98% on S).", "The electrons' refractive index n at low frequency is 3.865 for light polarised along a, 3.839 along b and 3.710 along c. A field E changes the refractive index n by −n³rE/2.", "The product n³r reaches 1054 pm/V, for about the same light and field as r.", "The ratio of n³r to the clamped permittivity along the field reaches 70.0 pm/V, for about the same light and field as r."]}, "run_times": {"this_property": ["r²SCAN DFPT Raman tensors and χ⁽²⁾ with their ground state (16 atoms, 48 k-points, 1,300-point k-mesh for the density and further k-points of its own for the field's response): 63 min on 16 vCPUs (AMD EPYC).", "r²SCAN DFPT Γ-point phonons, permittivity and Born charges with their ground state (16 atoms, 150 k-points, 1,694-point k-mesh for the density and further k-points of its own for the field's response): 20 s on one H100 GPU.", "Together these used 17 vCPU-hours and 20 s of an H100."]}}